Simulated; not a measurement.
{"formula": "Ta3MnRu4", "space_group": "Pmmm", "property": "surface energy and work function", "of": {"face": "(0 1 0)", "terminations": ["Ta2Ru2, with TaMnRu2 at 2.19 Å beneath it as cut", "TaMnRu2, with Ta2Ru2 at 2.19 Å beneath it as cut"]}, "method": {"name": "r²SCAN on a slab", "program": "dft", "known_error": "In our r²SCAN tests on four faces of Fe and Ni, work functions were 0.25 to 1.0 eV too low, and Fe's mean surface energy matched measurement; other magnets' are untested."}, "notes": ["The slab was started in the crystal's magnetic order, and no other was tried at the face.", "The surface stress is rough: in our test on one face of a metal, it went from 0.8 to 1.9 N/m with the mesh and the thickness.", "The moments are sizes, for each element's outermost atoms, however deep those lie. Each is within a sphere whose radius is about 0.4 of its atom's shortest bond, so a change in that bond at the face changes the value by that alone.", "The cut breaks 21.5 Ta–Ru (2.71 to 2.72 Å), 14.3 Ru–Ru (3.07 to 3.12 Å), 7.2 Mn–Ru (2.71 Å), 7.2 Ta–Mn (3.03 Å) and 7.2 Ta–Ta (3.17 Å) bonds per nm², for the two new faces together.", "The slab's two sides differ, so its energy and stress are their means, and any pair of numbers is in the order of the terminations.", "The slab is bare and stoichiometric. A learned potential (PET-OMat) chose its cut and starting positions, from which r²SCAN relaxed it, with its middle held. A reconstruction may have been missed, and no other thickness was tried.", "The values leave out spin–orbit coupling.", "The remaining notes are on the crystal's structure and ground state.", "r²SCAN can give a metal moments that are too large, or that the real one lacks, and can choose the wrong order."], "values": {"mean_surface_energy_J_per_m2": 2.47, "work_function_eV": [4.79, 4.62], "mean_tensile_surface_stress_averaged_over_directions_N_per_m": 4.1, "outer_atoms_move_out_from_slab_middle_A": [{"Ru": -0.14, "Ta": 0.03}, {"Ru": -0.14, "Ta": 0.11, "Mn": 0.11}], "moment_within_spheres_of_topmost_atoms_μB": [{"Ru": 0.07, "Mn": 3.81}, {"Ru": 0.12, "Mn": 4.28}], "their_moment_within_spheres_in_the_crystal_μB": [{"Ru": 0.28, "Mn": 3.95}, {"Ru": 0.3, "Mn": 3.95}]}, "structure": {"cell": {"a": 3.196, "b": 4.386, "c": 8.735}, "sites": [["Ta", "1a", 0, 0, 0], ["Ta", "2r", 0, 0.5, 0.2614], ["Mn", "1c", 0, 0, 0.5], ["Ru", "1f", 0.5, 0.5, 0], ["Ru", "1h", 0.5, 0.5, 0.5], ["Ru", "2s", 0.5, 0, 0.2455]], "relaxed_in": "r²SCAN", "starting_structure": "a calculated one from the Alexandria database", "slab": {"atoms": 48, "thickness_A": 13.2, "surface_cell": {"a": 3.2, "b": 17.47, "gamma": 90.0}}}, "ground_state": {"method": "r²SCAN", "program": "dft", "energy_above_hull_meV_per_atom": 5, "magnetic_order": "ferrimagnetic", "kind_of_order_is_decided_in_this_method": false}, "run_times": {"this_property": ["The learned potential PET-OMat, first guess at the structure, which DFT may not use (16 atoms): 9 s on 4 vCPUs (Intel Xeon).", "The learned potential PET-OMat, screening and relaxations of candidate slabs, 3 runs (at most 96 atoms): from 27 s (1 face) to 92 s (12 faces) on 16 vCPUs, summing to 2.8 min.", "r²SCAN relaxation in a fixed cell, 4 runs (spin-polarised, cell with vacuum): from 2.5 min (48 atoms, 36 k-points, 5 steps) to 15 min (48 atoms, 24 k-points, 7 steps) on 16 vCPUs, summing to 27 min.", "r²SCAN single point, 7 runs (spin-polarised): from 59 s (16 atoms, 221 k-points, cell with vacuum) to 13 min (48 atoms, 51 k-points, cell with vacuum) on 16 vCPUs, summing to 30 min.", "Together these used 16 vCPU-hours.", "These runs were for 4 cuts of its faces together."]}}